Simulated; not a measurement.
{"formula": "Cd4Te3Se", "space_group": "Pmm2", "property": "band gap's change with temperature", "method": {"name": "the non-adiabatic theory of Allen, Heine and Cardona, with r²SCAN's electrons and harmonic phonons from displaced atoms in a supercell, and a learned potential's thermal expansion", "program": "VASP 6.6.1, with our DFT code for the Born charges, the electronic permittivity and the expansion's effect on the gap; UPET 0.3.1 for the learned potentials; phonopy 4.13.0 to test the phonons; and our own scripts for the force constants, the longest polar waves, Fröhlich's estimate and the expansion", "known_error": "In our tests on tetrahedral group IV, III–V and II–VI semiconductors, 12 slopes near 300 K were typically 12% off measurement, mostly too gentle, and 15 zero-point shifts 40% off (most against the values in Miglio et al., arXiv:2011.12765), mostly too large in size, but other crystals may err far more: in LiH the method missed nearly all of the gap's measured fall from 0 to 300 K."}, "notes": ["Each shift, and each change of the cell, is from the static crystal, whose atoms are at rest. A band edge's shift is positive upward in energy. The edges' wave vectors are the ground state's, and a real or warm crystal may order its valleys otherwise. Excitons, spin–orbit coupling and the phonons' anharmonicity are left out.", "The thermal expansion is by the quasi-harmonic approximation to first order, in the learned potential PET-OMAD, on a structure that the potential relaxed and DFT didn't. Its strains are put on the cell that is given, and DFT gives their effect on the gap.", "Such potentials' expansions are typically 10 to 20% off measurement, and sometimes far more, and they often err on which axis expands more.", "The phonons were calculated in one supercell, of 64 atoms and with one wave vector for its electrons, and interpolated to a mesh of 20×10×16, with a correction for longer polar waves.", "The interpolation has the atoms' dipoles but not their quadrupoles, which overstates the piezoelectric coupling to sound, and can steepen the gap's fall by a few hundredths of a meV/K.", "With Te, spin–orbit coupling can change an edge and its shift.", "The vibrations are calculated without rVV10, in the cell that was relaxed with it.", "Fröhlich's binding, αħω, is what the field of the polar phonons alone would give a carrier at its band edge, and is only for comparison. Its mass is the square of the mean of √m over directions and over the edge's bands, a polar phonon's energy from the edge.", "The gap at 300 K is the ground state's gap without spin–orbit coupling plus the shift, so it has that gap's error.", "The remaining notes are on the crystal's structure and ground state.", "Without spin–orbit coupling, a narrow gap in r²SCAN+rVV10 of a compound of Sb, Te, Hg or Tl can be too wide as well as too narrow.", "With spin–orbit coupling a gap in r²SCAN+rVV10 is usually too narrow, so it needn't be nearer the real one than the gap without."], "values": {"slope_at_300_K_meV_per_K": -0.3, "zero_point_shift_meV": -44, "shift_at_300_K_meV": -113, "change_from_0_to_300_K_meV": -69, "band_gap_at_300_K_in_r²SCAN+rVV10_eV": 0.87, "by_vibrations_at_a_fixed_lattice": {"slope_at_300_K_meV_per_K": -0.31, "zero_point_shift_meV": -38, "shift_at_300_K_meV": -115}, "by_thermal_expansion": {"slope_at_300_K_meV_per_K": 0.01, "zero_point_shift_meV": -6, "shift_at_300_K_meV": 2}, "valence_edge_at_a_fixed_lattice": {"at": "Γ", "slope_at_300_K_meV_per_K": 0.18, "zero_point_shift_meV": 24, "shift_at_300_K_meV": 68}, "conduction_edge_at_a_fixed_lattice": {"at": "Γ", "slope_at_300_K_meV_per_K": -0.13, "zero_point_shift_meV": -14, "shift_at_300_K_meV": -48}, "frohlich_coupling": {"hole": 0.7, "electron": 0.31}, "frohlich_binding_meV": {"hole": 15, "electron": 7}, "frohlich_mass_m_e": {"hole": 0.46, "electron": 0.092}, "mean_electronic_permittivity": 7.3, "mean_static_permittivity": 10.5, "mean_polar_phonon_meV": 22, "mean_phonon_meV": 13, "rms_displacement_along_one_axis_pm": {"Se": {"0 K": 4.7, "300 K": 13.5}, "Cd": {"0 K": 4.9, "300 K": 16.0}, "Te": {"0 K": 4.3, "300 K": 13.9}}, "volume_change_in_a_learned_potential_percent": {"0 K": 0.29, "300 K": 0.41}, "axes_change_at_300_K_in_a_learned_potential_percent": {"a": 0.41, "b": 0.19, "c": -0.19}}, "structure": {"cell": {"a": 4.538, "b": 9.084, "c": 6.394}, "sites": [["Cd", "1a", 0, 0, 0], ["Cd", "1b", 0, 0.5, 0.0353], ["Cd", "2h", 0.5, 0.2618, 0.5], ["Te", "1c", 0.5, 0, 0.2603], ["Te", "2g", 0, 0.2581, 0.7595], ["Se", "1d", 0.5, 0.5, 0.2581]], "relaxed_in": "r²SCAN+rVV10", "starting_structure": "a calculated one from the Materials Project"}, "ground_state": {"method": "r²SCAN+rVV10", "program": "our DFT code", "energy_above_hull_meV_per_atom": 8, "band_gap_eV": 0.98, "band_gap_with_spin_orbit_eV": 0.77, "magnetic_order": "none"}, "notes_on_the_results": {"notes": ["A second learned potential, PET-MAD, gives its own expansion, likewise of a structure that it relaxed, which moves the gap by −5 meV at 0 K and +6 meV at 300 K, with a slope of +0.024 meV/K.", "Halving that mesh moves the shifts at 0 and 300 K by 12 and 4 meV, and the slope by 0.04 meV/K.", "In VASP's runs for the vibrations, the gap between the wave vectors of the ground state's edges is 1.01 eV before any shift."]}, "run_times": {"this_property": ["Our DFT code, r²SCAN single point (8 atoms, 96 k-points): 19 s on 4 vCPUs (AMD EPYC).", "Our DFT code, r²SCAN DFPT permittivity and Born charges with their ground state (8 atoms, 96 k-points, 576-point k-mesh for the density and further k-points of its own for the field's response): 66 s on 16 vCPUs (AMD EPYC).", "The learned potential PET-OMAD, relaxation, and quasi-harmonic phonons in supercells (8-atom unit cell): 59 s on 4 vCPUs (Intel Xeon).", "Our DFT code, r²SCAN+rVV10 single point, 7 runs (8 atoms, 140 k-points): 23 to 27 s each on 4 vCPUs (AMD EPYC), summing to 2.9 min.", "Our DFT code, r²SCAN+rVV10 single point with band energies, 8 runs (8 atoms, 96 k-points): from 16 s (bands at 6 k-points) to 30 s (bands at 36 k-points) on 4 vCPUs (AMD EPYC), summing to 3.3 min.", "The learned potential PET-MAD, relaxation, and quasi-harmonic phonons in supercells (8-atom unit cell): 98 s on 4 vCPUs (Intel Xeon)."]}}